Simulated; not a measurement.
{"formula": "C12H10CdCl2N6S2", "space_group": "P2/c", "property": "electric field gradients and quadrupole couplings", "method": {"name": "r²SCAN+rVV10", "program": "dft", "known_error": "In our tests on 74 crystals, 83 quadrupole couplings of various elements lay typically 10% from the measured ones, and within 25% four times in five, though small ones can be far off."}, "notes": ["The gradients are for atoms at rest. Vzz is the tensor's principal value of largest size. A coupling is the size of eQVzz/h, for the isotope's tabulated quadrupole moment Q (Stone, IAEA, INDC(NDS)-0833, 2021). A site's number counts its element's sites in the structure's order.", "Our tests had no ²H, and no ¹⁴N in a molecule. Where water or a CH₃, NH₃ or NH₄ group turns, a measured coupling is an average, and can be far smaller."], "caution": "Some of these results are doubtful; see the notes after them.", "structure": {"cell": {"a": 14.583, "b": 3.846, "c": 16.332, "beta": 116.4}, "sites": [["Cd", "2e", 0, 0.0154, 0.25], ["C", "4g", 0.1878, 0.0919, 0.597], ["C", "4g", 0.25, 0.1785, 0.3407], ["C", "4g", 0.277, 0.1765, 0.6725], ["C", "4g", 0.2807, 0.153, 0.0238], ["C", "4g", 0.3703, 0.0913, 0.6727], ["C", "4g", 0.3723, -0.0729, 0.597], ["N", "4g", 0.1675, 0.0537, 0.3056], ["N", "4g", 0.1924, 0.0694, 0.0258], ["N", "4g", 0.4597, 0.1379, 0.7549], ["H", "4g", 0.1125, 0.1457, 0.5919], ["H", "4g", 0.1255, 0.1483, 0.9709], ["H", "4g", 0.2754, 0.3, 0.7315], ["H", "4g", 0.2753, 0.2859, 0.9634], ["H", "4g", 0.4442, -0.1428, 0.5968], ["S", "4g", 0.3643, 0.337, 0.3901], ["Cl", "4g", 0.0125, 0.4755, 0.8729]], "relaxed_in": "r²SCAN+rVV10", "starting_structure": "a measured one from the Crystallography Open Database"}, "values": {"sites": {"Cd": {"Vzz_1e21_V_per_m2": -15.8, "asymmetry": 0.01}, "C1": {"Vzz_1e21_V_per_m2": -3.61, "asymmetry": 0.7}, "C2": {"Vzz_1e21_V_per_m2": -3.36, "asymmetry": 0.02}, "C3": {"Vzz_1e21_V_per_m2": 3.47, "asymmetry": 0.28}, "C4": {"Vzz_1e21_V_per_m2": -3.77, "asymmetry": 0.79}, "C5": {"Vzz_1e21_V_per_m2": 3.08, "asymmetry": 0.9}, "C6": {"Vzz_1e21_V_per_m2": 3.27, "asymmetry": 0.3}, "N1": {"Vzz_1e21_V_per_m2": -2.28, "asymmetry": 0.38, "isotope": "14N", "quadrupole_coupling_size_MHz": 1.12, "highest_NQR_line_MHz": 0.951}, "N2": {"Vzz_1e21_V_per_m2": 1.82, "asymmetry": 0.1, "isotope": "14N", "quadrupole_coupling_size_MHz": 0.901, "highest_NQR_line_MHz": 0.699}, "N3": {"Vzz_1e21_V_per_m2": -11.1, "asymmetry": 0.41, "isotope": "14N", "quadrupole_coupling_size_MHz": 5.47, "highest_NQR_line_MHz": 4.66}, "H1": {"Vzz_1e21_V_per_m2": 2.67, "asymmetry": 0.08, "isotope": "2H", "quadrupole_coupling_size_MHz": 0.185, "highest_NQR_line_MHz": 0.142}, "H2": {"Vzz_1e21_V_per_m2": 2.69, "asymmetry": 0.16, "isotope": "2H", "quadrupole_coupling_size_MHz": 0.186, "highest_NQR_line_MHz": 0.147}, "H3": {"Vzz_1e21_V_per_m2": 2.73, "asymmetry": 0.04, "isotope": "2H", "quadrupole_coupling_size_MHz": 0.188, "highest_NQR_line_MHz": 0.143}, "H4": {"Vzz_1e21_V_per_m2": 2.64, "asymmetry": 0.06, "isotope": "2H", "quadrupole_coupling_size_MHz": 0.182, "highest_NQR_line_MHz": 0.14}, "H5": {"Vzz_1e21_V_per_m2": 2.76, "asymmetry": 0.05, "isotope": "2H", "quadrupole_coupling_size_MHz": 0.191, "highest_NQR_line_MHz": 0.145}, "S": {"Vzz_1e21_V_per_m2": 20.1, "asymmetry": 0.16, "isotope": "33S", "quadrupole_coupling_size_MHz": 33.7, "highest_NQR_line_MHz": 16.9}, "Cl": {"Vzz_1e21_V_per_m2": -5.91, "asymmetry": 0.15, "Vzz_axis": "at 59° to the line to its nearest atom, an H", "isotope": "35Cl", "quadrupole_coupling_size_MHz": 11.7, "highest_NQR_line_MHz": 5.86}}}, "ground_state": {"method": "r²SCAN+rVV10", "program": "dft", "energy_above_hull_meV_per_atom": 295, "magnetic_order": "none"}, "notes_on_the_results": {"notes": ["Among the atoms of Cl, Vzz lies along 2 different directions.", "By Löwdin's projections, Cl's p orbital along the axis of Vzz holds 1.94 electrons, and the two across it 1.88 each on average. These counts move charge from anions to cations, so they compare only between sites with like neighbours, and to about 0.03 electron. In our tests an imbalance of under 0.2 electron followed the gradient poorly.", "Where the asymmetry is near 1, Vzz's sign and axis say little.", "The remaining notes are on the crystal's structure and ground state.", "The crystal's relaxation moved far from the starting structure.", "In r²SCAN+rVV10, a gap as narrow as this crystal's is often half the real one, or less."]}, "run_times": {"this_property": ["r²SCAN+rVV10 single point with electric field gradients (66 atoms, 56 k-points): 31 s on 16 vCPUs (AMD EPYC).", "r²SCAN+rVV10 single point (66 atoms, 56 k-points): 55 s on 16 vCPUs (AMD EPYC).", "Together these used 23 vCPU-minutes."]}}